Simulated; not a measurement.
{"formula": "Ca2Ni3Ge2", "space_group": "Pmma", "property": "Bader charges", "method": {"name": "r²SCAN, with Bader's analysis of the density", "program": "our DFT code", "known_error": "In our tests on over 100 crystals, our DFT code's and VASP's mean charges of an element differed by 0.01 e in the median, and by about 0.3 e at most, in perchlorates, where our DFT code's match a calculation with all the electrons."}, "notes": ["Sites are numbered by element in the order of the structure's list, and are given only where an element's atoms differ by 0.05 e or more.", "A Bader charge is not an oxidation state: in a salt it's usually smaller, and in an alloy it also counts how the atoms share the space.", "Our own script averages the atoms' charges, and gives any maximum of the density on a bond between two like atoms of a non-metal or metalloid to those atoms.", "Electrons between the atoms, as in an electride, count as an atom's unless the density has a maximum there."], "values": {"mean_charges_e": {"Ca": 1.36, "Ni": -0.4, "Ge": -0.76}, "charges_of_unlike_sites_e": {"Ca1": 1.39, "Ca2": 1.33, "Ni1": -0.26, "Ni2": -0.47, "Ge1": -0.5, "Ge2": -1.01}, "mean_basin_volumes_Å3": {"Ca": 14.4, "Ni": 15.4, "Ge": 24.8}}, "structure": {"cell": {"a": 8.975, "b": 3.975, "c": 6.99}, "sites": [["Ca", "2a", 0, 0, 0], ["Ca", "2f", 0.25, 0.5, 0.3304], ["Ni", "2e", 0.25, 0, 0.6828], ["Ni", "4j", 0.0744, 0.5, 0.6525], ["Ge", "2c", 0, 0, 0.5], ["Ge", "2f", 0.25, 0.5, 0.8961]], "relaxed_in": "r²SCAN", "starting_structure": "a calculated one from the Materials Project"}, "ground_state": {"method": "r²SCAN", "program": "our DFT code", "energy_above_hull_meV_per_atom": 0, "magnetic_order": "none"}, "run_times": {"this_property": ["Our DFT code, r²SCAN single point with Bader charges (14 atoms, 360 k-points): 18 s on 16 vCPUs (AMD EPYC)."]}}